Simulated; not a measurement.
{"formula": "Sr11In7", "space_group": "Fm-3m", "property": "magnetic moments under pressure", "method": {"name": "r²SCAN, from cells of slightly less and more volume with the shape and atoms relaxed, at 0 K", "program": "dft", "known_error": "In our tests of r²SCAN on three strongly magnetic metals, the net moment's fall with pressure was within 12% of the measured one in two of them, but three times too small in YFe₂, and in 29 crystals whose d ln m/d ln V was 1 or more, another meta-GGA found no magnetic order in half, and typically differed by a factor of two in the rest."}, "caution": "The crystal's structure or ground state is in some doubt; see the notes after the results.", "structure": {"cell": {"a": 17.815}, "sites": [["Sr", "4a", 0, 0, 0], ["Sr", "4b", 0.5, 0.5, 0.5], ["Sr", "32f", 0.3705, 0.3705, 0.3705], ["Sr", "48h", 0, 0.1677, 0.1677], ["In", "24e", 0.2813, 0, 0], ["In", "32f", 0.19, 0.19, 0.19]], "relaxed_in": "r²SCAN", "starting_structure": "a calculated one from the Materials Project"}, "values": {"log_moment_slope_with_log_volume": 1.38, "hydrostatic_bulk_modulus_GPa": 25.5}, "ground_state": {"method": "r²SCAN", "program": "dft", "energy_above_hull_meV_per_atom": 11, "magnetic_order": "antiferromagnetic"}, "notes_on_the_results": {"notes": ["With 2% less and more volume (steps of 0.02 in ln V), and the shape and atoms relaxed, in the same magnetic order, the pressure changes by +0.53 and −0.49 GPa, which is a bulk modulus of 25.5 GPa.", "The integral of the spin density's size, which is 0.18 μB per atom, changes by −2.79% when squeezed and by +2.71% when stretched, so d ln m/d ln V is 1.38.", "The remaining notes are on the crystal's structure and ground state.", "DFT often gives a metal weak moments that the real one lacks, so this one's may not be real."]}, "run_times": {"this_property": ["r²SCAN relaxation in a fixed cell, 5 runs (72 atoms, 36 k-points, spin-polarised): from 4.5 min (2 steps) to 10 min (3 steps) on 16 vCPUs (AMD EPYC), summing to 31 min."]}}